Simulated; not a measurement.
{"film": "amorphous InGaZnO₄ (cooled at 3 K/ps)", "defect": "an oxygen vacancy", "method": "Plane-wave PAW DFT in VASP 6.6.1, with the potentials In_d, Ga_d_GW, Zn, O and H, at 450 eV, in a periodic amorphous cell of about 72 metal atoms, made self-consistent at the one k-point (¼, ¼, ¼). Each run begins with a rough one in PBEsol, which in a charged cell gives a BRMIX warning, as it starts from neutral atoms. Every run is a single point at a structure that r²SCAN relaxed in our DFT code, in a cell that a learned potential had quenched. A defect's structure is a minimum from a search about one site. It needn't be the lowest there, nor its charge the stable one. The cell has one defect for about 100 O, and a uniform background cancels any charge. Its O are matched to the perfect film's by the least movement, which also names any vacant site, and a distance from the defect is from the nearest of that site and its H. The O K edge is the absorption of X-rays by one O's 1s electron, in the dipole approximation, as the mean of three polarisations. The cell is made self-consistent, without spin, with a whole 1s electron or half of one taken from that O and from the cell, in the meta-GGA r²SCAN or LAK. With that density held, the empty levels are found at four special k-points. A line's energy is its level, plus the cost in total energy of the whole hole in the same functional, plus one constant for each method, which puts crystalline ZnO's highest peak at 537.6 eV, the median of seven published spectra, which span 1.1 eV. Lines are Gaussians, 1 eV wide at half height, and there are no vibrations or excitations of a second electron. Everything is for 528 to 548 eV. The edge is where the cross-section first reaches 0.25 Mb, the mean energy is weighted by it, and a peak is a maximum that stands out by 3% of the highest. An initial-state shift is the depth of r²SCAN's 1s level with no hole, less the mean in the perfect cell. For that, the levels of the half of the atoms that lie furthest from the defect are aligned with the perfect cell's. The O is the hydroxyl's, or at a vacancy the one within 4 Å whose level the vacancy changes most, up or down. It's compared with the O at the same site of the perfect film. A film's spectrum would be the mean over all its O. The initial-state shifts aren't corrected for the charged defect's periodic images or background. In, Ga and Zn count as bonded to O within 2.65, 2.35 and 2.5 Å, and to H within 2.45, 2.2 and 2.25, and H to O within 1.3.", "film's_making": "The film is modelled by 8 cubic, periodic and stoichiometric cells of 168 atoms, with no surface and no hydrogen of their own. A learned potential cooled each from a melt, at 3 K/ps from 1,900 to 700 K, at no pressure. r²SCAN relaxed the cells to zero pressure, though a cube keeps a shear stress of about 1 GPa, and aged them: it put a vacancy (neutral, and +2) or a proton at each O, or a hydride beside each metal atom, relaxed, undid that and relaxed again, and kept any form that was over 0.04 eV lower with no O–O or metal–metal bond. A wider search can still find lower ones. A sputtered or ALD film isn't made so, and its structure may differ.", "known_errors": "At three sites in r²SCAN with a whole hole, a 3×3×3 mesh in place of the four k-points changed the cross-section by 1% on average, and moved the edge and peaks by at most 0.1 eV, though a faint peak can come or go. No larger cell was tried, and no second code has repeated a spectrum.", "lab_check": "Six measured peaks of crystalline β-Ga₂O₃, In₂O₃ and Mg(OH)₂ were compared with our nearest ones. On the scale that we had fixed beforehand, from the highest peaks of ZnO and MgO, r²SCAN's with a whole hole were 1.0 eV off on average, or 30% of the peaks' spacing, which misses our bar of 15%. That matched different peaks of MgO, so after seeing the spectra we set the scale here on ZnO alone. On it the miss is 0.5 eV (15%) with a whole hole in either functional, which is no fresh test. Half a hole does as well on the oxides, but gives no separate first peak in the hydroxide. The heights weren't checked, and we found no measured spectrum of a film like these or of a defect.", "series": "O K edges: oxygen vacancies in amorphous InGaZnO₄ (cooled at 3 K/ps)", "cell": {"name": "cell 1, site 120", "atoms_with_no_defect": "In24 Ga24 Zn24 O96", "side_Å": 12.86, "film's_density_g/cm³": 5.88}, "charge": "+2", "metals_about_the_vacant_site_in_the_perfect_film": "InGaZn2", "atoms_within_4_Å_of_the_defect_or_described_below,_by_their_numbers_in_this_cell,_xyz_in_Å": "the vacant site: 0.00 0.00 0.00; Zn 59: -1.17 0.11 1.71; Zn 70: 0.34 1.50 -1.74; O 86: 1.17 -0.88 1.94; In 11: 2.14 0.66 1.04; O 135: -0.55 2.13 1.56; O 134: 1.63 2.20 -0.35; O 156: 1.33 0.03 -2.55; O 80: -1.50 2.01 -1.42; O 108: -2.00 -1.17 -1.76; O 107: -0.17 -2.92 0.29; Zn 66: -2.75 0.48 -1.07; O 165: -2.79 1.01 0.77; Ga 40: -1.01 -2.60 -1.36; Ga 28: -1.83 2.80 0.27; O 88: -1.90 -1.50 2.45; O 119: 0.64 -2.92 -2.12; O 117: 3.74 0.25 -0.18; O 150: -0.61 0.57 3.70; Ga 27: 1.58 -1.71 -3.07; In 14: 2.00 -2.83 1.72", "about_this_form": ["The film doesn't go back once this defect is undone, so its changes include a lasting rearrangement."], "O": "atom 86", "is": "the most changed O within 4 Å", "neighbours_(and_how_many_O_each_metal_has)": "Zn at 1.98 Å (4 O), In at 2.03 Å (4 O), In at 2.13 Å (6 O)", "from_the_defect_Å": 2.42, "in_the_perfect_film": "Zn at 1.89 Å (4 O), In at 2.04 Å (6 O), In at 2.04 Å (5 O)", "moved_from_there_Å": 0.59, "initial-state_shift_in_r²SCAN_eV": 0.67, "of_which_the_change_from_the_perfect_film_eV": 1.15, "absorption_in_the_perfect_film": {"cross-section_in_Mb_at_every_0.5_eV_from_528_eV": {"r²SCAN, whole hole": "0.00 0.00 0.00 0.00 0.00 0.02 0.06 0.19 0.41 0.60 0.73 0.80 0.77 0.77 0.70 0.63 0.70 0.83 0.86 0.77 0.69 0.66 0.72 0.73 0.64 0.57 0.49 0.39 0.34 0.34 0.34 0.31 0.31 0.34 0.35 0.34 0.33 0.34 0.35 0.32 0.31", "r²SCAN, half a hole": "0.00 0.00 0.00 0.00 0.02 0.05 0.12 0.25 0.39 0.50 0.64 0.77 0.85 0.86 0.70 0.63 0.75 0.93 0.99 0.89 0.81 0.86 0.95 0.91 0.85 0.77 0.62 0.49 0.47 0.46 0.41 0.39 0.40 0.41 0.40 0.39 0.40 0.40 0.37 0.34 0.36", "LAK, whole hole": "0.00 0.00 0.00 0.00 0.01 0.03 0.07 0.21 0.42 0.58 0.69 0.76 0.77 0.78 0.71 0.64 0.72 0.83 0.83 0.73 0.66 0.63 0.67 0.68 0.60 0.56 0.48 0.38 0.33 0.33 0.33 0.31 0.31 0.34 0.34 0.32 0.31 0.33 0.34 0.31 0.31"}, "peaks_in_eV_(and_Mb)": {"r²SCAN, whole hole": "533.5 (0.80), 536.8 (0.86), 539.3 (0.74), 544.8 (0.35)", "r²SCAN, half a hole": "534.3 (0.88), 536.9 (1.00), 539.1 (0.96)", "LAK, whole hole": "534.4 (0.78), 536.7 (0.84), 539.3 (0.69), 544.7 (0.34), 546.8 (0.34)"}, "edge_eV": {"r²SCAN, whole hole": 531.66, "r²SCAN, half a hole": 531.51, "LAK, whole hole": 531.61}, "mean_energy_eV": {"r²SCAN, whole hole": 538.46, "r²SCAN, half a hole": 538.72, "LAK, whole hole": 538.42}}, "absorption_with_the_defect": {"cross-section_in_Mb_at_every_0.5_eV_from_528_eV": {"r²SCAN, whole hole": "0.00 0.00 0.00 0.00 0.01 0.10 0.26 0.30 0.48 0.82 1.01 1.00 0.95 0.93 0.86 0.76 0.71 0.63 0.50 0.45 0.46 0.47 0.45 0.46 0.51 0.53 0.50 0.48 0.42 0.33 0.26 0.23 0.25 0.27 0.31 0.36 0.39 0.39 0.38 0.41 0.45", "r²SCAN, half a hole": "0.00 0.00 0.00 0.00 0.02 0.11 0.24 0.38 0.57 0.79 0.95 1.04 1.09 1.07 1.07 1.02 0.92 0.78 0.65 0.61 0.62 0.59 0.58 0.62 0.65 0.62 0.62 0.59 0.48 0.36 0.30 0.30 0.29 0.32 0.36 0.40 0.42 0.41 0.42 0.46 0.49", "LAK, whole hole": "0.00 0.00 0.00 0.00 0.03 0.16 0.28 0.28 0.51 0.86 1.00 0.94 0.90 0.91 0.84 0.76 0.69 0.59 0.47 0.43 0.44 0.45 0.44 0.43 0.48 0.51 0.48 0.47 0.40 0.31 0.25 0.23 0.25 0.27 0.31 0.35 0.38 0.38 0.37 0.41 0.45"}, "peaks_in_eV_(and_Mb)": {"r²SCAN, whole hole": "533.2 (1.02), 540.3 (0.53)", "r²SCAN, half a hole": "534.0 (1.09), 539.9 (0.65)", "LAK, whole hole": "533.0 (1.00), 540.4 (0.51)"}, "edge_eV": {"r²SCAN, whole hole": 530.97, "r²SCAN, half a hole": 531.03, "LAK, whole hole": 530.78}, "mean_energy_eV": {"r²SCAN, whole hole": 538.04, "r²SCAN, half a hole": 538.1, "LAK, whole hole": 537.98}}, "change_from_the_perfect_film_eV": {"edge": {"r²SCAN, whole hole": -0.68, "r²SCAN, half a hole": -0.48, "LAK, whole hole": -0.83}, "mean energy": {"r²SCAN, whole hole": -0.41, "r²SCAN, half a hole": -0.62, "LAK, whole hole": -0.43}}, "run_times": ["r²SCAN ground state, with core levels and field gradients, in VASP, 2 runs (167 to 168 atoms): 471 to 1,156 s each on 16 vCPUs (Intel Xeon).", "r²SCAN single point with a core hole, and its absorption at that density, in VASP, 2 runs (167 to 168 atoms): 2,053 to 3,559 s each on 16 vCPUs (AMD EPYC).", "r²SCAN single point with half a core hole, and its absorption at that density, in VASP, 2 runs (167 to 168 atoms): 1,425 to 3,090 s each on 16 vCPUs (Intel Xeon).", "LAK single point with a core hole, and its absorption at that density, in VASP, 2 runs (167 to 168 atoms): 2,652 to 2,927 s each on 16 vCPUs (AMD EPYC).", "LAK ground state, with core levels and field gradients, in VASP, 2 runs (167 to 168 atoms): 669 to 1,608 s each on 16 vCPUs (Intel Xeon)."]}